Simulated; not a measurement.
{"material": "Fm-3m TaN(100) on I4₁md NbP(001)", "family": "joints between two conductors", "design": {"substrate": "NbP", "film": "TaN Fm-3m", "fit": 1}, "method": "One abrupt interface between two stoichiometric slabs in vacuum, at 0 K, with the film strained to the substrate. Indices are on the axes of each space group's standard setting. Each crystal was relaxed beforehand in r²SCAN+rVV10 in VASP. The learned potential PET-MAD ranked its faces and endings, and with D3 chose the arrangement, and but for magnetic metals and some other magnets set the film's thinning and inner displacements and each slab's far face, which DFT holds as they are. On earlier builds of our DFT code (PAW, 480 eV, dipole correction), r²SCAN+rVV10 first relaxed up to 6 Å on each side of the interface, and the same atoms of each slab alone, for up to three pairs of endings. The reported pair is the one that then had the highest work of separation less the cost of its two cuts, which is the potential's less what the bare slabs gain in DFT. The (001) of NbP is cut with its metal outermost. Wherever its bare slab's outer plane isn't yet wholly of P, the method starts that slab again with its outer bilayer slid and turned over, so that each Nb lies over an atom of P in the next bilayer, and each P over one of Nb. The film is then joined to the substrate again. PET-MAD, with D3, tries 48 placings of the two relaxed slabs as rigid bodies, and r²SCAN+rVV10 relaxes the best. That cell ends 0.58 J/m² above the first, so the first is reported. In the reported joined cell, NbP's outer plane is still wholly of Nb. The other bare slab is the search's own, and may not be its lowest.", "check_against_measurements": {"summary": "The works were compared with published values for 30 pairs. The 6 pairs of solid elements, whose values rest on estimated surface energies, were 0.27 J/m² off (root mean square), but the 24 of a metal on a carbide, nitride or boride, mostly measured as liquid drops and then raised by 28% (the median by which the solid metals' calculated surface energies exceed their liquids' measured surface tensions), were 1.3 J/m² too high on average, and their differences hardly beat predicting none (1.15 against 1.26 J/m²). The work functions of 41 faces, nearly all of elements, were 0.31 eV off, and 0.11 eV too low on average. Works between other compounds, and the distance, are unchecked. About a fifth of the library was added after this comparison: most of its magnets, ordered alloys and semimetals, every crystal of over 24 atoms, and those with Pr, Nd or a noble gas.", "properties": {"work of separation": {"bar": "missed, with an error in a change of 1.18 J/m², against a bar of 0.45 and 1.44 for predicting no change", "least_change_taken_as_resolved": "1.45 J/m²"}, "contact potential": {"bar": "missed, with an error in a change of 0.41 eV, against a bar of 0.30 and 0.82 for predicting no change", "least_change_taken_as_resolved": "0.45 eV"}}}, "warnings": ["Nothing tests how far the two crystals would react in time, or whether this interface could be grown. Other faces, endings or oxygen contents can give very different values."], "caution": "Some of these results are doubtful; see the notes after them.", "substrate": {"formula": "NbP", "space_group": "I4_1md", "lattice_lengths_A": [3.334, 3.334, 11.399], "face": "(001)", "cells_in_the_ending": 1, "outer_planes_before_relaxing": "Nb, P at 0.9 Å, Nb at 2.8 Å", "on_the_relaxed_bare_face": "each element's outermost atom lies at a depth of 0.0 Å for P and 0.9 Å for Nb", "bare_work_function_eV": 4.58}, "film": {"formula": "TaN", "space_group": "Fm-3m", "lattice_lengths_A": [4.389, 4.389, 4.389], "face": "(100)", "cells_in_the_ending": 1, "outer_planes_before_relaxing": "TaN, TaN at 2.2 Å", "on_the_relaxed_bare_face": "each element's outermost atom lies at a depth of 0.0 Å for N and 0.4 Å for Ta", "note": "The lattice lengths are the unstrained crystal's, and the bare levels the strained film's.", "bare_work_function_eV": 3.86}, "fit": "5 cells of TaN(100) on 4 of NbP(001), with [031] along [010], in 44.5 Å² and 100 atoms; the film is strained by −3.9% and −3.9% in the plane and +2.2% along its normal", "values": {"work_of_separation_J_per_m2": 1.8, "shortest_distance_across_A": 2.15, "contact_potential_eV": -0.72}, "standard_errors": {}, "definitions": {"work_of_separation_J_per_m2": "The energy to part the interface into two relaxed slabs, with the film still strained.", "shortest_distance_across_A": "The shortest distance between an atom of the substrate and one of the film.", "contact_potential_eV": "The film's work function less the substrate's, on the bare faces that join."}, "search": ["the learned potential PET-MAD, with D3's dispersion, relaxed 32 placings, and has a work of separation of 3.19 J/m² for this one, against its own bare slabs", "NbP ends, before relaxing and in one cell of its face, in Nb, P at 0.9 Å, Nb at 2.8 Å", "TaN ends, before relaxing and in one cell of its face, in TaN, TaN at 2.2 Å"], "other_endings": [], "bonding": "shortest distance across 2.15 Å (N–Nb, the film's atom first); contacts within 1.17 times their covalent radii and 0.7 Å of both atoms' shortest: N–Nb 11.2 per nm² at 2.15–2.55 Å, Ta–Nb 4.5 per nm² at 2.81–2.82 Å", "structure": {"cell_A": [[6.669, 0.0, 0.0], [0.0, 6.669, 0.0], [0.0, 0.0, 40.32]], "symbols": "P Nb P Nb P Nb P Nb P Nb P Nb P Nb P Nb P Nb P Nb P Nb P Nb P Nb P Nb P Nb P Nb P Nb P Nb P Nb P Nb Ta N Ta N Ta N Ta N Ta N Ta N Ta N Ta N Ta N Ta N Ta N Ta N Ta N Ta N Ta N Ta N Ta N Ta N Ta N Ta N Ta N Ta N Ta N Ta N Ta N Ta N Ta N Ta N Ta N Ta N", "substrate_atoms": 40, "positions_from_the_learned_potential_A": [[1.67, 1.66, 6.52], [3.34, 3.33, 7.4], [0.0, 1.66, 9.34], [1.67, 3.33, 10.3], [0.0, 0.0, 12.19], [1.67, 1.67, 13.14], [1.66, 0.0, 15.06], [3.34, 1.69, 15.98], [1.65, 1.78, 17.83], [3.35, 3.4, 18.86], [1.67, 4.99, 6.52], [3.34, 6.66, 7.4], [0.0, 4.99, 9.34], [1.67, 6.66, 10.3], [0.0, 3.33, 12.19], [1.67, 5.0, 13.14], [1.66, 3.33, 15.03], [3.35, 4.99, 15.98], [1.66, 4.9, 17.83], [3.19, 0.03, 18.67], [5.0, 1.66, 6.52], [0.0, 3.33, 7.4], [3.34, 1.66, 9.34], [5.0, 3.33, 10.3], [3.33, 0.0, 12.19], [5.0, 1.67, 13.14], [4.99, 0.0, 15.04], [6.64, 1.68, 15.98], [4.98, 1.66, 17.94], [6.66, 3.29, 18.85], [5.0, 4.99, 6.52], [0.0, 6.66, 7.4], [3.34, 4.99, 9.34], [5.0, 6.66, 10.3], [3.33, 3.33, 12.19], [5.0, 5.0, 13.14], [5.0, 3.33, 15.03], [6.65, 4.99, 15.97], [5.01, 5.02, 17.93], [0.12, 6.65, 18.69], [4.41, 1.39, 33.43], [5.08, 3.39, 33.8], [5.08, 3.39, 31.4], [4.41, 1.39, 31.26], [4.42, 1.39, 28.47], [5.08, 3.39, 29.26], [5.09, 3.39, 26.32], [4.42, 1.4, 26.16], [4.39, 1.4, 23.6], [5.08, 3.39, 24.17], [5.08, 3.36, 21.42], [4.48, 1.33, 21.42], [5.75, 5.39, 33.43], [6.42, 0.72, 33.8], [6.41, 0.72, 31.4], [5.75, 5.39, 31.26], [5.75, 5.4, 28.47], [6.42, 0.73, 29.26], [6.42, 0.73, 26.34], [5.76, 5.39, 26.17], [5.79, 5.37, 23.57], [6.41, 0.75, 24.2], [6.46, 0.69, 21.37], [5.7, 5.38, 21.33], [1.75, 0.06, 33.43], [2.41, 2.06, 33.8], [2.41, 2.06, 31.4], [1.74, 0.06, 31.26], [1.75, 0.06, 28.47], [2.41, 2.06, 29.26], [2.41, 2.07, 26.36], [1.75, 0.06, 26.16], [1.75, 0.06, 23.65], [2.41, 2.08, 24.25], [2.42, 1.91, 21.22], [1.69, 0.03, 20.35], [3.08, 4.06, 33.43], [3.75, 6.06, 33.8], [3.75, 6.06, 31.4], [3.08, 4.06, 31.26], [3.08, 4.06, 28.47], [3.75, 6.06, 29.26], [3.76, 6.05, 26.33], [3.09, 4.06, 26.19], [3.04, 4.05, 23.47], [3.77, 6.04, 24.19], [3.71, 6.02, 21.29], [3.07, 3.96, 21.16], [0.41, 2.72, 33.43], [1.08, 4.72, 33.8], [1.08, 4.72, 31.4], [0.41, 2.72, 31.26], [0.42, 2.73, 28.47], [1.08, 4.73, 29.26], [1.09, 4.72, 26.37], [0.41, 2.73, 26.18], [0.45, 2.75, 23.49], [1.1, 4.72, 24.26], [1.09, 4.75, 21.2], [0.43, 2.73, 21.17]], "relaxed_positions_A": [[1.67, 1.66, 6.52], [3.34, 3.33, 7.4], [0.0, 1.66, 9.34], [1.67, 3.33, 10.3], [0.0, 0.0, 12.19], [1.67, 1.67, 13.14], [1.67, -0.0, 15.04], [3.33, 1.66, 15.99], [1.62, 1.77, 17.89], [3.42, 3.35, 18.82], [1.67, 4.99, 6.52], [3.34, 6.66, 7.4], [0.0, 4.99, 9.34], [1.67, 6.66, 10.3], [0.0, 3.33, 12.19], [1.67, 5.0, 13.14], [1.66, 3.33, 15.04], [3.34, 5.0, 15.99], [1.69, 4.92, 17.89], [3.18, 0.11, 18.79], [5.0, 1.66, 6.52], [0.0, 3.33, 7.4], [3.34, 1.66, 9.34], [5.0, 3.33, 10.3], [3.33, 0.0, 12.19], [5.0, 1.67, 13.14], [5.0, 0.0, 15.04], [6.66, 1.66, 16.0], [5.04, 1.59, 17.95], [6.6, 3.32, 18.83], [5.0, 4.99, 6.52], [0.0, 6.66, 7.4], [3.34, 4.99, 9.34], [5.0, 6.66, 10.3], [3.33, 3.33, 12.19], [5.0, 5.0, 13.14], [5.0, 3.33, 15.05], [6.66, 5.01, 16.0], [4.97, 5.09, 17.94], [0.1, 6.57, 18.9], [4.49, 1.54, 33.66], [5.16, 3.54, 34.03], [5.16, 3.54, 31.63], [4.49, 1.54, 31.49], [4.5, 1.55, 28.7], [5.16, 3.55, 29.48], [5.17, 3.55, 26.52], [4.5, 1.55, 26.2], [4.49, 1.56, 23.69], [5.16, 3.54, 24.35], [5.17, 3.54, 21.48], [4.54, 1.51, 21.33], [5.83, 5.54, 33.66], [6.49, 0.88, 34.03], [6.49, 0.87, 31.63], [5.82, 5.54, 31.49], [5.83, 5.55, 28.7], [6.49, 0.88, 29.48], [6.5, 0.88, 26.51], [5.83, 5.55, 26.12], [5.84, 5.54, 23.74], [6.48, 0.88, 24.32], [6.55, 0.94, 21.5], [5.86, 5.6, 21.07], [1.82, 0.21, 33.66], [2.49, 2.21, 34.03], [2.49, 2.21, 31.63], [1.82, 0.21, 31.49], [1.83, 0.21, 28.7], [2.49, 2.21, 29.48], [2.5, 2.22, 26.52], [1.83, 0.22, 26.15], [1.83, 0.21, 23.79], [2.51, 2.21, 24.36], [2.52, 2.16, 21.42], [1.8, 0.15, 20.57], [3.16, 4.21, 33.66], [3.83, 6.21, 34.03], [3.82, 6.21, 31.63], [3.16, 4.21, 31.49], [3.16, 4.21, 28.7], [3.83, 6.21, 29.48], [3.84, 6.22, 26.51], [3.17, 4.22, 26.11], [3.16, 4.22, 23.78], [3.84, 6.24, 24.33], [3.86, 6.16, 21.46], [3.18, 4.11, 20.87], [0.49, 2.87, 33.66], [1.16, 4.88, 34.03], [1.16, 4.87, 31.63], [0.49, 2.88, 31.49], [0.5, 2.88, 28.7], [1.16, 4.88, 29.48], [1.17, 4.89, 26.52], [0.5, 2.88, 26.12], [0.51, 2.9, 23.8], [1.17, 4.9, 24.37], [1.17, 4.87, 21.42], [0.51, 2.95, 20.86]], "largest_force_eV_per_A": 0.078}, "notes_on_the_results": {"warnings": ["The joined cell has rearranged, moving an atom of N in TaN by 1.4 Å, and another search could end elsewhere.", "Alone, the slab of NbP has rearranged, moving an atom of Nb by 2.0 Å. Its bare levels are that slab's, and the work is measured against it.", "In the joined cell, through much of the slab of TaN, some distances between neighbours have changed by about 0.5 Å beyond any strain, so it may no longer have the structure that is named.", "The new slab is one more start, and not a search of the face's reconstructions, and the second joined cell is one more placing. A lower joined cell would have a higher work, and could have another line-up and dipole. The comparison with measurements had each search's own bare slabs and joined cell, so it doesn't test a work that is found this way."]}, "run_times": ["structure search with the learned potential PET-MAD and D3 (100 atoms): 124 s on 16 vCPUs (Intel Xeon).", "r²SCAN+rVV10 relaxation of a slab in our DFT code, 4 runs (40 to 100 atoms): 59 to 1,020 s each on 16 vCPUs (AMD EPYC, Intel Xeon).", "r²SCAN+rVV10 single point of a slab in our DFT code, 3 runs (40 to 100 atoms): 28 to 235 s each on 16 vCPUs (AMD EPYC, Intel Xeon).", "r²SCAN+rVV10 single point of a slab in our DFT code, 3 runs (60 to 100 atoms): 216 to 482 s each on 16 vCPUs (AMD EPYC, Intel Xeon).", "r²SCAN+rVV10 single point of a slab in our DFT code, 2 runs (40 atoms): 66 to 82 s each on 8 vCPUs (AMD EPYC).", "r²SCAN+rVV10 relaxation of a slab in our DFT code (40 atoms): 95 s on 8 vCPUs (AMD EPYC).", "search of a film's placings with the learned potential PET-MAD and D3 (100 atoms): 50 s on 16 vCPUs (AMD EPYC).", "r²SCAN+rVV10 relaxation of a slab in our DFT code (100 atoms): 1,219 s on 16 vCPUs (AMD EPYC)."]}